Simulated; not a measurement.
{"material": "amorphous SiO₂/largely crystalline HfO₂ with an oxide layer of 50% Sr and 50% V", "family": "dipole layers between amorphous silica and largely crystalline hafnia", "design": {"dopant": "V", "codopant": "Sr", "share": 50}, "added_cations_1e14_per_cm2": {"Sr": 3.63, "V": 3.63}, "method": "Learned potentials made this structure. NEP89 quenched the two films, and PET-MAD relaxed them, and then, with every mass set to 25 u, melted the middle of the stack at 5000 K, held it at 3200 K for 4.5 ps, cooled it to 1400 K in 9 ps and then to 100 K, and relaxed it. r²SCAN at 500 eV (PAW, Γ point, dipole correction) then relaxed it for up to 12 steps, towards 0.12 eV/Å. Atoms tagged 0 stayed where the potentials put them, and those tagged 2 moved as one body. The undoped stacks' and crystalline oxides' values were calculated beforehand in the DFT code, with the same PAW files. A threshold shift is the vacuum step of a blank, which is the same stack with a layer of HfO₂, less this stack's.", "check_against_measurements": "This method missed its check: for six elements, differences between mean shifts were 0.32 V off, where 0.25 was allowed and predicting no change gives 0.44. That supports a large change's direction, and not its size. The other quantities are unchecked. Measured with Sr alone, in other stacks: the most negative of five caps of unknown dose (Kirsch et al., Applied Physics Letters, 2008), whose shifts were 0.25 to 0.6 V in size (Sivasubramani et al., VLSI Symposium 2007). No measured shift was compared for V.", "limits": "There is no silicon channel, gate metal or fixed charge, and the layer was put at the interface by hand. The potentials have no explicit long-range electrostatics. PET-MAD's energies favour large dipoles more than r²SCAN's do, so it probably exaggerates differences between layers. The slab's free faces can set its gap. The melt's height is fixed by an assumed volume for each oxide, which the added thickness mostly repeats.", "note": "This is one small glass. Its step scatters from glass to glass by 0.6 to 1.2 V, depending on the layer, so only the mean of many is a prediction. A state's shares are as the DFT code divides it among the atoms, and another division would give other shares.", "zero_of_the_shifts": "The blank only adds HfO₂ to HfO₂, which should shift nothing, yet its vacuum step lies 0.26 ± 0.05 V from that of the stack with no layer, for an unknown cause. So the zero of these shifts is unsure by about that much, and those from the blank were mostly more negative than the measured ones.", "threshold_shift_of_all_cells_V": {"mean": -0.648, "standard_error": 0.08, "cells": 126, "mean_from_the_stack_with_no_layer": -0.387}, "r2SCAN": {"vacuum_step_hafnia_less_silica_eV": -1.313, "slab_gap_eV": 1.964, "highest_filled_state_shares": {"Si": 0.0, "O": 0.95, "Hf": 0.05, "V": 0.0, "Sr": 0.0}, "lowest_empty_state_shares": {"Si": 0.0, "O": 0.25, "Hf": 0.02, "V": 0.73, "Sr": 0.0}, "threshold_shift_V": -0.54, "largest_force_left_eV_per_angstrom": 0.096, "dopants": {"Sr": {"effective_coordination_number": 4.79, "oxygen_bond_angstrom": 2.505, "share_of_its_oxygens_on_Si": 0.39, "share_of_its_oxygens_on_Hf": 0.5}, "V": {"effective_coordination_number": 4.25, "oxygen_bond_angstrom": 1.756, "share_of_its_oxygens_on_Si": 0.24, "share_of_its_oxygens_on_Hf": 0.53}}, "Si_O_Si_bridges": 43, "oxygens_on_one_Si": 10, "O_O_bonds": 0}, "structure_from_the_learned_potentials": {"cell_angstrom": [10.5, 10.5, 30.0], "elements": "Si Si Si O O O O O Si O O O O O O O O O Si O Si O O O Si O O O O O Si O Si O O Si Si O Si Si Si O O O Si O O O Si O O Si O Si Si O O O O O O O O Si O O O Si Si O Si Si Hf O O Hf Hf O Hf O O O O O O Hf O Hf O Hf Hf O O Hf Hf O O O O Hf O O Hf O O O O Hf Hf Hf O Hf O O O O O Hf O O O O O Hf O Hf Hf O Hf O O O Hf O Hf O O O O O Hf O O O O O O V V Sr O O O O Sr V Sr O O O O O O Sr O V", "tags": "1010001100100101101101001010101101011000111101100110110100011001010110001221222122211212222212121222111211211122111121211121212211112222212111211111111111111111111111", "positions_angstrom": [[4.709, 8.88, 11.348], [5.356, 6.507, 6.067], [5.626, 1.449, 9.332], [4.18, 5.397, 5.906], [1.628, 4.806, 5.834], [1.114, 8.47, 8.001], [4.707, 2.006, 10.538], [1.892, 6.322, 12.479], [8.049, 5.33, 6.278], [6.78, 2.412, 8.731], [7.902, 2.648, 14.145], [6.089, 2.103, 6.214], [2.906, 4.525, 8.13], [2.768, 7.755, 17.316], [0.042, 10.028, 6.202], [8.001, 3.522, 11.617], [3.674, 10.091, 10.993], [6.75, 5.894, 5.473], [2.892, 5.597, 9.373], [6.008, 9.414, 12.116], [1.043, 8.726, 6.408], [5.301, 8.101, 10.04], [2.514, 9.02, 5.849], [9.442, 9.755, 8.535], [0.516, 1.757, 9.744], [4.476, 9.098, 7.753], [10.357, 10.102, 13.075], [7.927, 3.803, 6.787], [8.495, 9.5, 11.242], [8.487, 1.21, 6.984], [9.295, 4.082, 10.876], [2.07, 1.595, 10.217], [0.017, 8.71, 9.158], [2.162, 3.792, 12.33], [3.513, 2.834, 6.193], [3.389, 1.2, 11.095], [7.202, 2.646, 12.72], [0.571, 7.324, 5.748], [4.574, 1.642, 6.566], [4.758, 7.742, 8.587], [3.539, 6.257, 12.213], [10.065, 0.971, 10.782], [6.438, 0.135, 9.839], [4.137, 5.257, 13.326], [0.358, 5.767, 6.187], [10.388, 3.229, 10.034], [6.46, 5.842, 17.573], [5.62, 6.753, 7.649], [9.351, 6.058, 8.713], [1.457, 5.358, 10.115], [8.706, 5.077, 9.788], [4.083, 9.208, 6.172], [3.849, 5.549, 10.738], [1.308, 5.007, 11.704], [9.804, 0.37, 7.406], [9.704, 7.378, 9.514], [4.896, 7.964, 5.447], [0.142, 5.61, 7.808], [4.504, 1.344, 8.171], [7.236, 1.159, 12.117], [0.584, 9.178, 10.592], [0.369, 1.413, 8.11], [4.37, 0.25, 5.748], [10.031, 10.022, 11.552], [9.456, 5.36, 5.452], [6.778, 3.342, 17.18], [3.315, 7.041, 8.753], [7.612, 4.742, 17.333], [7.102, 10.288, 11.306], [8.207, 6.273, 7.599], [3.06, 4.377, 6.506], [7.349, 2.369, 7.195], [6.266, 7.628, 18.704], [9.899, 5.195, 24.496], [6.403, 8.002, 24.552], [8.369, 10.327, 20.398], [1.153, 9.153, 24.121], [9.901, 10.445, 24.498], [8.15, 3.902, 24.125], [4.592, 1.408, 19.1], [1.151, 7.683, 22.73], [1.15, 5.159, 22.538], [2.9, 5.195, 24.492], [1.305, 0.918, 18.894], [6.449, 10.23, 14.947], [2.901, 1.32, 23.022], [6.881, 8.458, 17.034], [8.153, 9.152, 24.125], [6.398, 2.752, 24.553], [6.4, 1.316, 23.027], [1.15, 3.903, 24.12], [8.149, 2.432, 22.739], [3.897, 3.961, 18.578], [2.902, 6.569, 23.022], [7.926, 5.315, 20.407], [4.659, 10.408, 22.54], [8.79, 0.192, 16.194], [2.902, 8.005, 24.548], [4.656, 5.16, 22.54], [4.651, 3.903, 24.122], [2.916, 3.779, 20.892], [2.799, 6.367, 20.741], [1.15, 10.146, 20.499], [8.152, 7.682, 22.736], [6.571, 9.171, 20.094], [8.585, 4.425, 18.683], [8.15, 5.156, 22.542], [0.044, 4.398, 17.407], [10.024, 7.687, 19.149], [2.744, 2.41, 19.403], [4.654, 7.684, 22.734], [9.899, 1.317, 23.025], [4.396, 6.627, 18.92], [1.388, 8.634, 19.042], [8.13, 7.003, 19.247], [6.228, 6.35, 20.82], [8.15, 10.407, 22.542], [6.522, 2.199, 18.903], [6.4, 5.193, 24.499], [1.021, 3.547, 19.106], [6.34, 3.888, 20.115], [9.888, 6.013, 20.883], [1.149, 10.408, 22.538], [10.043, 0.805, 17.754], [9.904, 8.005, 24.548], [4.807, 10.334, 20.383], [4.655, 9.153, 24.123], [1.149, 2.432, 22.731], [1.25, 5.077, 20.434], [3.113, 9.032, 20.608], [6.491, 1.087, 20.847], [0.695, 6.015, 18.722], [6.402, 6.567, 23.026], [4.652, 2.434, 22.733], [9.9, 6.568, 23.024], [6.402, 10.443, 24.501], [2.902, 10.446, 24.491], [1.259, 5.015, 16.054], [2.899, 2.755, 24.546], [6.337, 0.704, 17.358], [4.522, 4.988, 20.278], [2.87, 1.026, 20.938], [9.901, 2.755, 24.55], [9.974, 8.842, 20.852], [10.318, 7.72, 16.93], [9.261, 9.588, 18.656], [3.634, 3.193, 14.815], [7.17, 10.053, 16.391], [3.814, 3.388, 13.206], [5.821, 2.062, 15.357], [1.538, 8.095, 14.999], [10.3, 2.511, 16.776], [4.014, 7.778, 12.292], [10.01, 0.942, 20.961], [10.026, 1.433, 14.461], [1.262, 8.557, 16.535], [10.384, 6.373, 14.642], [0.917, 10.246, 16.536], [3.373, 1.687, 12.647], [8.833, 5.078, 16.306], [8.358, 1.417, 18.983], [10.212, 4.845, 12.046], [4.514, 9.078, 18.657], [3.598, 5.45, 16.598], [5.619, 3.096, 12.986], [3.193, 8.021, 19.082]]}, "structure_after_r2SCAN": {"cell_angstrom": [10.5, 10.5, 30.0], "elements": "Si Si Si O O O O O Si O O O O O O O O O Si O Si O O O Si O O O O O Si O Si O O Si Si O Si Si Si O O O Si O O O Si O O Si O Si Si O O O O O O O O Si O O O Si Si O Si Si Hf O O Hf Hf O Hf O O O O O O Hf O Hf O Hf Hf O O Hf Hf O O O O Hf O O Hf O O O O Hf Hf Hf O Hf O O O O O Hf O O O O O Hf O Hf Hf O Hf O O O Hf O Hf O O O O O Hf O O O O O O V V Sr O O O O Sr V Sr O O O O O O Sr O V", "tags": "1010001100100101101101001010101101011000111101100110110100011001010110001221222122211212222212121222111211211122111121211121212211112222212111211111111111111111111111", "positions_angstrom": [[4.779, 8.824, 11.364], [5.356, 6.507, 6.067], [5.65, 1.409, 9.318], [4.18, 5.397, 5.906], [1.628, 4.806, 5.834], [1.114, 8.47, 8.001], [4.744, 1.905, 10.558], [2.071, 6.238, 12.506], [8.049, 5.33, 6.278], [6.78, 2.412, 8.731], [8.041, 2.468, 14.158], [6.089, 2.103, 6.214], [2.906, 4.525, 8.13], [3.094, 7.477, 17.405], [0.042, 10.028, 6.202], [8.14, 3.539, 11.708], [3.691, 9.991, 11.03], [6.75, 5.894, 5.473], [2.936, 5.587, 9.37], [6.072, 9.432, 12.087], [1.043, 8.726, 6.408], [5.34, 8.078, 10.028], [2.514, 9.02, 5.849], [9.442, 9.755, 8.535], [0.564, 1.724, 9.746], [4.476, 9.098, 7.753], [10.443, 10.076, 13.053], [7.927, 3.803, 6.787], [8.556, 9.44, 11.227], [8.487, 1.21, 6.984], [9.414, 4.085, 10.919], [2.112, 1.502, 10.224], [0.017, 8.71, 9.158], [2.301, 3.715, 12.316], [3.513, 2.834, 6.193], [3.422, 1.103, 11.111], [7.349, 2.565, 12.729], [0.571, 7.324, 5.748], [4.574, 1.642, 6.566], [4.758, 7.742, 8.587], [3.7, 6.158, 12.195], [10.091, 0.933, 10.756], [6.492, 0.089, 9.776], [4.322, 5.111, 13.254], [0.358, 5.767, 6.187], [10.494, 3.208, 10.084], [6.859, 5.584, 17.608], [5.62, 6.753, 7.649], [9.351, 6.058, 8.713], [1.525, 5.36, 10.144], [8.792, 5.05, 9.815], [4.083, 9.208, 6.172], [3.948, 5.506, 10.687], [1.449, 4.947, 11.72], [9.804, 0.37, 7.406], [9.693, 7.383, 9.505], [4.896, 7.964, 5.447], [0.142, 5.61, 7.808], [4.504, 1.344, 8.171], [7.387, 1.144, 11.994], [0.627, 9.152, 10.576], [0.369, 1.413, 8.11], [4.37, 0.25, 5.748], [10.084, 9.992, 11.54], [9.456, 5.36, 5.452], [7.121, 3.055, 17.238], [3.315, 7.041, 8.753], [7.969, 4.443, 17.379], [7.176, 10.258, 11.24], [8.207, 6.273, 7.599], [3.06, 4.377, 6.506], [7.349, 2.369, 7.195], [6.637, 7.34, 18.74], [10.269, 4.845, 24.567], [6.772, 7.652, 24.622], [8.729, 10.016, 20.469], [1.523, 8.803, 24.191], [10.271, 10.095, 24.568], [8.52, 3.553, 24.196], [4.957, 1.102, 19.184], [1.521, 7.334, 22.801], [1.519, 4.809, 22.609], [3.27, 4.846, 24.562], [1.668, 0.598, 18.971], [6.776, 10.027, 14.951], [3.271, 0.97, 23.092], [7.215, 8.251, 17.087], [8.523, 8.802, 24.195], [6.768, 2.403, 24.623], [6.77, 0.966, 23.098], [1.52, 3.554, 24.19], [8.518, 2.082, 22.809], [4.249, 3.659, 18.632], [3.272, 6.22, 23.092], [8.29, 5.013, 20.472], [5.029, 10.059, 22.61], [9.12, -0.064, 16.254], [3.272, 7.656, 24.618], [5.026, 4.81, 22.611], [5.021, 3.553, 24.193], [3.3, 3.458, 20.959], [3.166, 6.05, 20.786], [1.502, 9.837, 20.577], [8.522, 7.332, 22.806], [6.935, 8.87, 20.144], [8.942, 4.144, 18.73], [8.52, 4.806, 22.612], [0.386, 4.098, 17.483], [10.384, 7.374, 19.236], [3.108, 2.099, 19.48], [5.023, 7.334, 22.804], [10.269, 0.967, 23.095], [4.782, 6.323, 18.986], [1.759, 8.284, 19.208], [8.489, 6.714, 19.325], [6.595, 6.022, 20.897], [8.52, 10.057, 22.613], [6.877, 1.892, 18.957], [6.77, 4.844, 24.57], [1.383, 3.23, 19.173], [6.71, 3.587, 20.149], [10.258, 5.694, 20.95], [1.519, 10.059, 22.608], [10.413, 0.498, 17.82], [10.274, 7.655, 24.618], [5.174, 10.019, 20.452], [5.024, 8.803, 24.193], [1.519, 2.082, 22.801], [1.617, 4.754, 20.5], [3.505, 8.695, 20.714], [6.859, 0.772, 20.912], [1.06, 5.688, 18.792], [6.772, 6.217, 23.096], [5.021, 2.084, 22.803], [10.27, 6.218, 23.094], [6.771, 10.093, 24.571], [3.272, 10.096, 24.561], [1.555, 4.743, 16.108], [3.269, 2.406, 24.616], [6.641, 0.477, 17.363], [4.899, 4.672, 20.336], [3.232, 0.696, 21.003], [10.271, 2.405, 24.62], [10.306, 8.536, 20.937], [10.675, 7.413, 17.026], [9.668, 9.291, 18.738], [3.825, 3.081, 14.836], [7.486, 9.832, 16.404], [3.963, 3.271, 13.217], [6.02, 1.846, 15.39], [1.832, 7.793, 15.028], [10.667, 2.21, 16.845], [4.212, 7.666, 12.332], [10.372, 0.64, 21.023], [10.18, 1.331, 14.522], [1.609, 8.239, 16.579], [10.618, 6.113, 14.72], [1.273, 9.92, 16.622], [3.447, 1.588, 12.669], [9.187, 4.751, 16.342], [8.704, 1.095, 19.03], [10.356, 4.821, 12.084], [4.859, 8.774, 18.728], [3.868, 5.192, 16.684], [5.758, 2.946, 13.011], [3.552, 7.704, 19.195]]}, "run_times": ["melt and quench of 2 cells with the learned potential PET-MAD, 64 runs (166 atoms): 2,007 to 5,670 s each on 4 vCPUs (AMD EPYC, Intel Xeon).", "r²SCAN relaxation, 128 runs (166 atoms): 115 to 1,144 s each on 16 vCPUs (AMD EPYC, Intel Xeon).", "HSE06 single point, 4 runs (166 atoms): 723 to 1,045 s each on 16 vCPUs (AMD EPYC, Intel Xeon)."]}